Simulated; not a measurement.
{"formula": "Cs2AcScSe4", "space_group": "P2/m", "property": "spin–orbit splittings at the band edges", "method": {"name": "r²SCAN with spin–orbit coupling", "program": "dft", "known_error": "In our tests on 11 semiconductors with no atom heavier than tellurium, r²SCAN's split-off energies were typically 5% under the measured ones (in Carrier and Wei, arXiv:cond-mat/0403409), while its gaps are usually too narrow, and its spin splittings have had only one test against measurement (Sakano et al., arXiv:1205.3005)."}, "notes": ["The bands, and so the gap, were made self-consistent with spin–orbit coupling, with no atom moved.", "The crystal has an inversion, which with time reversal keeps every level twofold, so no band's spins are split.", "The remaining notes are on the crystal's structure and ground state.", "The gap in r²SCAN+rVV10 is typically 20 to 30% too narrow, by our tests.", "With spin–orbit coupling a gap in r²SCAN+rVV10 is usually too narrow, so it needn't be nearer the real one than the gap without."], "structure": {"cell": {"a": 7.489, "b": 4.311, "c": 8.674, "beta": 106.5}, "sites": [["Cs", "1a", 0, 0, 0], ["Cs", "1e", 0.5, 0.5, 0], ["Sc", "1f", 0, 0.5, 0.5], ["Ac", "1g", 0.5, 0, 0.5], ["Se", "2m", 0.2021, 0, 0.6818], ["Se", "2n", 0.2383, 0.5, 0.3077]], "relaxed_in": "r²SCAN+rVV10", "starting_structure": "a calculated one from the Alexandria database"}, "values": {"r²SCAN_gap_without_the_coupling_eV": 1.98, "r²SCAN_gap_with_the_coupling_eV": 1.85, "valence_top_at": "Γ", "conduction_bottom_at": "Γ", "valence_split_off_energy_eV": 0.35, "valence_spin_splitting_meV": 0, "valence_spin_splitting_coefficient_α_eV_Å": 0, "conduction_spin_splitting_meV": 0, "conduction_spin_splitting_coefficient_α_eV_Å": 0}, "ground_state": {"method": "r²SCAN+rVV10", "program": "dft", "energy_above_hull_meV_per_atom": 59, "magnetic_order": "none"}, "notes_on_the_results": {"notes": ["Without the coupling, the valence edge at Γ has three levels within 205 meV. With it, the second pair of levels there lies 171 meV lower than the first, and the third 468 meV lower. That fits one threefold level which the crystal field has split, with a split-off energy of 354 meV, though the levels' orbitals weren't examined.", "Without the coupling, the conduction edge isn't a threefold level that lies clear of the other bands, so it gets no split-off energy."]}, "run_times": {"this_property": ["r²SCAN single point, 2 runs (8 atoms): 18 s (36 k-points) and 27 s (150 k-points) on 4 vCPUs (Intel Xeon).", "r²SCAN single point with band energies, 2 runs (8 atoms, 36 k-points): 26 s (bands at 21 k-points) and 54 s (bands at 96 k-points) on 4 vCPUs (Intel Xeon).", "r²SCAN+SOC single point with band energies (8 atoms, 36 k-points, with a search for the band edges over many further k-points): 4.2 min on 16 vCPUs (Intel Xeon).", "Together these used 75 vCPU-minutes."]}}